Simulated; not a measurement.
{"formula": "Ca4Ag2Ga", "space_group": "R-3m", "property": "plasma frequency and Fermi velocity", "method": {"name": "r²SCAN", "program": "The DFT code and BoltzTraP2 26.3.1", "known_error": "In our tests on 28 metals, its plasma frequencies missed the measured ones by 13% in the median and were mostly too high, most of all in the magnets Fe and FeSn, at 1.7 and 2.6 times the measured."}, "notes": ["BoltzTraP2 interpolated the bands from 826 irreducible k-points. The sums over the Fermi surface are at 300 K, without spin–orbit coupling. The plasma frequency is Drude's, unscreened. All electrons are taken to have one mean free path λ, which isn't calculated. Correlations that make electrons heavier are left out."], "values": {"plasma_frequency_eV": 2.86, "rms_fermi_velocity_1e5_m_per_s": 3.73, "resistivity_times_mean_free_path_1e-16_ohm_m2": 25.3, "lowest_plasma_frequency_eV": 2.8, "highest_plasma_frequency_eV": 2.98, "resistivity_times_mean_free_path_along_best_axis_1e-16_ohm_m2": 22.6, "resistivity_times_mean_free_path_along_worst_axis_1e-16_ohm_m2": 26.8}, "structure": {"cell": {"a": 5.186, "c": 25.266}, "sites": [["Ca", "6c", 0, 0, 0.1243], ["Ca", "6c", 0, 0, 0.3747], ["Ag", "6c", 0, 0, 0.2517], ["Ga", "3a", 0, 0, 0]], "relaxed_in": "r²SCAN", "starting_structure": "a calculated one from the Alexandria database"}, "ground_state": {"method": "r²SCAN", "program": "dft", "energy_above_hull_meV_per_atom": 55, "magnetic_order": "none"}, "notes_on_the_results": {"notes": ["The plasma frequency is 2.80 eV in the ab plane and 2.98 along c, with a root mean square of 2.86. On their own k-mesh, these sums have 0.63 states per eV and atom at the Fermi level.", "The resistivity times λ is 26.8 × 10⁻¹⁶ Ω m² in the ab plane and 22.6 along c, with a harmonic mean of 25.3."]}, "run_times": {"this_property": ["r²SCAN single point with band energies, 2 runs (7 atoms, 256 k-points): 13 s (bands at 48 k-points) and 23 s (bands at 132 k-points) on 4 vCPUs (AMD EPYC).", "r²SCAN single point with band energies, 5 runs (7 atoms, 256 k-points): from 9 s (bands at 290 k-points) to 15 s (bands at 826 k-points) on 16 vCPUs (AMD EPYC), summing to 57 s.", "BoltzTraP2, band interpolation and Boltzmann transport, 4 runs (7 atoms, 4 bands): from 6 s (48 irreducible k-points) to 7 s (826 irreducible k-points) on 4 vCPUs (AMD EPYC), summing to 25 s.", "Together these used 19 vCPU-minutes."]}}